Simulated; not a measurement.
{"material": "amorphous Si₆₀Al₄₀ oxynitride with 22% N", "family": "silicate glasses and oxynitrides", "design": {"base": "Si", "second": "Al", "second_percent": 40, "third": null, "third_percent": 0, "fourth": null, "fourth_percent": 0, "nitrogen": 22}, "nominal_atomic_percent": {"Al": 15.26, "N": 13.61, "O": 48.25, "Si": 22.89}, "method": "One cell of this glass, which learned potentials quenched from the melt and DFT then relaxed. One cell's values scatter about the glass's. Springs kept the hot anions from pairing. So fast a quench leaves more disorder than a real glass has, and the composition may really crystallise or unmix. VASP then calculated the cells in r²SCAN+rVV10 at one k-point, without spin. A cell counts as relaxed if no force is over 0.15 eV/Å. A learned potential proposes how the ions follow a strain or a field, and directions in which it slides are pinned. That can leave one cell's modulus a fifth too high. The moduli are Voigt's averages, an upper bound. Neighbours are counted within 1.32 times the cation's usual distance to its three nearest anions, and their means are over the cations. The mean bond length averages each kind of bond's median. The formation energy is from the elements' crystals and molecules, whose runs had their own cutoff and k-meshes, with no correction. The electrons' responses are plain r²SCAN's. The spectrum is of independent electrons on a finer mesh, with the empty bands raised by HSE06's shift. Tauc's line is fitted where α is 30,000 to 200,000 per cm, and no gap is given where it ends well below the cells' lowest transitions. The index is at 633 nm, from ε∞ in a finite field, with that spectrum's dispersion.", "check_against_measurements": {"summary": "Against measurements on dense films and bulk glasses of oxides and oxynitrides, this method's mean error, and its root-mean-square error in a change, were: density 1% low and 5% (45 cases); Young's modulus 18% low and 21% (29 cases); index 1% high and 3% (34 cases); dielectric constant κ 3% low and 37% (76 cases); Tauc gap 13% low and 23% (31 cases, and 1 with no value). Over amorphous materials of all sorts, they were 1% high and 2% for 50 bond lengths, and 1% high and 13% for 53 coordination numbers. No formation energy or thermal conductivity was compared.", "properties": {"density": {"bar": "met", "least_change_taken_as_resolved": "12%"}, "Young's modulus": {"bar": "missed, with an error in a change of 21% (23% among films), against a bar of 11% and 64% for predicting no change", "least_change_taken_as_resolved": "26%"}, "refractive index": {"bar": "missed, with an error in a change of 4.1% among films, against a bar of 3.5% and 19% for predicting no change", "least_change_taken_as_resolved": "7%"}, "dielectric constant κ": {"bar": "missed, with an error in a change of 37% (45% among films), against a bar of 15% and 90% for predicting no change", "least_change_taken_as_resolved": "45%"}, "Tauc gap": {"bar": "missed, with an error in a change of 23%, against a bar of 9% and 39% for predicting no change", "least_change_taken_as_resolved": "26%"}, "mean bond length": {"bar": "missed, with an error in a change of 2.7% among films, against a bar of 2% and 22% for predicting no change", "least_change_taken_as_resolved": "4%"}, "mean coordination number": {"bar": "missed, with an error in a change of 13% (15% among films), against a bar of 10% and 69% for predicting no change", "least_change_taken_as_resolved": "17%"}}}, "atoms_in_the_cell": {"Al": 15, "N": 13, "O": 47, "Si": 22}, "density_g_per_cm3": 2.778, "youngs_modulus_gpa": 127.056, "mean_coordination": 4.189, "mean_bond_length_angstrom": 1.743, "formation_energy_ev_per_atom": -2.564, "static_dielectric_constant": 6.9, "refractive_index": 1.676, "tauc_gap_ev": 5.8, "bulk_modulus_gpa": 64.619, "shear_modulus_gpa": 54.191, "electronic_dielectric_constant": 2.761, "hse06_gap_between_levels_at_gamma_ev": 4.785, "failures": [], "structure_from_the_learned_potential": {"cubic_cell_side_angstrom": 10.578, "positions_angstrom": {"Al": [[9.307, 1.854, 5.276], [0.23, 7.848, 6.144], [10.076, 1.716, 8.057], [2.54, 9.313, 7.728], [7.232, 0.3, 7.229], [1.831, 5.568, 6.884], [9.517, 9.537, 3.579], [9.627, 6.548, 3.209], [1.635, 4.037, 9.832], [8.206, 7.736, 6.08], [2.036, 5.211, 3.956], [5.503, 6.874, 0.444], [3.297, 8.454, 1.81], [7.473, 0.948, 9.904], [4.573, 5.16, 8.211]], "N": [[9.46, 7.858, 4.666], [0.458, 1.894, 4.484], [7.083, 7.938, 0.614], [8.373, 6.624, 9.235], [6.324, 10.189, 5.771], [9.681, 6.84, 1.356], [6.609, 3.499, 2.607], [4.127, 2.189, 2.168], [2.707, 5.366, 8.603], [3.876, 8.728, 6.542], [6.736, 8.124, 7.164], [3.202, 8.3, 3.773], [1.699, 4.382, 5.534]], "O": [[1.46, 6.063, 0.088], [2.282, 4.057, 2.748], [8.77, 5.124, 3.516], [1.848, 6.96, 5.673], [9.376, 4.259, 8.591], [1.566, 1.62, 1.957], [6.502, 5.12, 4.759], [3.992, 5.736, 4.052], [0.544, 10.06, 3.392], [6.319, 1.281, 8.458], [8.112, 4.103, 0.471], [2.845, 3.436, 0.279], [5.598, 6.477, 8.917], [4.748, 3.276, 4.655], [0.011, 0.058, 8.403], [2.807, 0.207, 8.503], [2.871, 0.528, 3.879], [8.871, 9.333, 2.007], [3.799, 7.368, 10.519], [9.67, 8.669, 9.985], [5.672, 7.675, 4.812], [7.04, 0.155, 0.765], [7.997, 10.164, 8.734], [10.396, 2.77, 6.653], [8.419, 0.32, 4.229], [5.877, 3.994, 8.327], [6.137, 2.569, 10.501], [8.947, 2.025, 9.593], [8.067, 6.051, 6.929], [4.822, 7.345, 2.125], [4.056, 10.013, 1.667], [9.476, 8.558, 7.207], [2.362, 1.928, 6.527], [0.124, 3.835, 0.153], [1.274, 2.51, 8.782], [0.885, 6.272, 2.998], [1.958, 7.991, 8.697], [4.43, 5.332, 6.494], [5.604, 1.013, 3.602], [3.923, 2.48, 8.637], [8.687, 1.139, 6.82], [8.029, 2.936, 4.809], [1.654, 8.213, 1.359], [5.67, 5.142, 0.633], [1.438, 9.229, 6.172], [0.09, 6.23, 7.3], [6.579, 9.41, 3.05]], "Si": [[8.702, 7.514, 0.135], [2.691, 8.426, 5.351], [7.004, 6.856, 8.224], [4.011, 0.597, 2.729], [5.48, 2.603, 8.96], [6.575, 3.877, 0.92], [0.786, 6.877, 1.385], [2.537, 6.815, 9.628], [7.327, 9.356, 1.56], [5.3, 2.664, 3.249], [9.288, 3.59, 10.105], [1.199, 2.789, 5.729], [2.614, 2.884, 1.746], [4.542, 7.296, 3.712], [9.511, 9.487, 8.617], [2.574, 1.726, 8.122], [9.28, 5.761, 8.055], [6.801, 10.536, 4.197], [4.956, 4.82, 5.093], [1.291, 0.896, 3.421], [5.509, 8.695, 6.14], [7.581, 4.177, 3.925]]}}, "structure_relaxed_by_dft": {"cubic_cell_side_angstrom": 10.536, "positions_angstrom": {"Al": [[9.268, 1.831, 5.26], [0.226, 7.829, 6.119], [10.035, 1.715, 8.025], [2.505, 9.327, 7.701], [7.207, 0.272, 7.212], [1.831, 5.555, 6.85], [9.485, 9.482, 3.567], [9.59, 6.508, 3.215], [1.612, 4.065, 9.81], [8.157, 7.698, 6.052], [2.042, 5.184, 3.933], [5.477, 6.842, 0.419], [3.297, 8.398, 1.746], [7.422, 0.955, 9.879], [4.557, 5.129, 8.193]], "N": [[9.416, 7.822, 4.652], [0.451, 1.873, 4.451], [7.042, 7.911, 0.598], [8.341, 6.585, 9.207], [6.295, 10.156, 5.748], [9.629, 6.792, 1.365], [6.586, 3.484, 2.598], [4.12, 2.177, 2.132], [2.696, 5.372, 8.569], [3.846, 8.719, 6.529], [6.702, 8.102, 7.154], [3.193, 8.28, 3.742], [1.708, 4.36, 5.51]], "O": [[1.431, 6.022, 0.07], [2.273, 4.035, 2.721], [8.765, 5.07, 3.535], [1.836, 6.949, 5.645], [9.392, 4.245, 8.588], [1.571, 1.589, 1.922], [6.477, 5.106, 4.739], [3.965, 5.709, 4.033], [0.556, 9.99, 3.365], [6.288, 1.269, 8.412], [8.076, 4.107, 0.474], [2.849, 3.429, 0.249], [5.56, 6.465, 8.912], [4.726, 3.249, 4.649], [0.039, 0.062, 8.375], [2.834, 0.241, 8.513], [2.877, 0.522, 3.85], [8.829, 9.275, 2.0], [3.758, 7.367, 10.498], [9.658, 8.615, 9.955], [5.643, 7.638, 4.812], [7.001, 0.172, 0.792], [7.973, 10.121, 8.732], [10.34, 2.764, 6.616], [8.4, 0.307, 4.21], [5.916, 4.006, 8.291], [6.12, 2.549, 10.452], [8.901, 2.02, 9.559], [8.022, 6.019, 6.906], [4.822, 7.301, 2.109], [4.053, 9.963, 1.616], [9.435, 8.526, 7.186], [2.338, 1.895, 6.497], [0.135, 3.793, 0.212], [1.266, 2.54, 8.74], [0.891, 6.244, 2.991], [1.917, 7.997, 8.663], [4.414, 5.315, 6.481], [5.588, 0.999, 3.569], [3.923, 2.552, 8.545], [8.669, 1.101, 6.799], [7.961, 2.888, 4.81], [1.64, 8.171, 1.327], [5.613, 5.107, 0.62], [1.418, 9.226, 6.135], [0.091, 6.21, 7.264], [6.543, 9.349, 3.051]], "Si": [[8.664, 7.479, 0.143], [2.679, 8.416, 5.32], [6.972, 6.831, 8.208], [4.007, 0.585, 2.685], [5.483, 2.611, 8.901], [6.54, 3.862, 0.919], [0.768, 6.84, 1.382], [2.504, 6.814, 9.581], [7.283, 9.315, 1.557], [5.273, 2.648, 3.235], [9.263, 3.569, 10.097], [1.188, 2.776, 5.692], [2.605, 2.866, 1.713], [4.524, 7.271, 3.691], [9.488, 9.45, 8.597], [2.57, 1.75, 8.096], [9.244, 5.732, 8.023], [6.778, 10.491, 4.181], [4.932, 4.8, 5.079], [1.292, 0.874, 3.392], [5.477, 8.672, 6.13], [7.552, 4.143, 3.924]]}}, "run_times": ["melt and quench on the learned potential PET-MAD-S 1.6 (with VASP's single points, to correct its pressure), 6 runs (97 to 102 atoms): 5,448 to 7,301 s each on 4 vCPUs (AMD EPYC).", "r²SCAN+rVV10 relaxation in VASP, 6 runs (97 to 102 atoms): 221 to 422 s each on 16 vCPUs (AMD EPYC).", "r²SCAN response to a field in VASP, 4 runs (97 to 102 atoms): 771 to 1,265 s each on 16 vCPUs (AMD EPYC).", "r²SCAN+rVV10 force constants in VASP, 4 runs (97 to 102 atoms): 410 to 643 s each on 16 vCPUs (AMD EPYC).", "r²SCAN+rVV10 elastic constants in VASP, 6 runs (97 to 102 atoms): 535 to 1,799 s each on 16 vCPUs (AMD EPYC, Intel Xeon).", "HSE06 levels in VASP, 4 runs (97 to 102 atoms): 98 to 132 s each on 16 vCPUs (AMD EPYC, Intel Xeon).", "r²SCAN optical spectrum in VASP, 4 runs (97 to 102 atoms): 321 to 516 s each on 16 vCPUs (AMD EPYC, Intel Xeon)."]}